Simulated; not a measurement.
{"formula": "CeO2", "space_group": "Fm-3m", "property": "the elastic constants, and the bulk, shear and Young's moduli, in HSE06", "method": {"name": "small strains in HSE06, starting from the crystal as relaxed in HSE06", "program": "dft", "run_in": "HSE06", "as_run": ["The DFT code strained the relaxed crystal in HSE06. Its stresses are corrected for a coarse k-mesh by runs of r²SCAN."], "in_general": "The crystal is relaxed in HSE06, with D3 dispersion if its ground state is in HSE06+D3 or has layers, chains or molecules, and strained slightly along each independent direction, in its magnetic order. Each cell's atoms are relaxed on a coarse k-mesh, and r²SCAN's change of stress on a fine one corrects for that, except in magnetic, correlated or nearly gapless insulators. The moduli are Hill's means at 0 K. The DFT code relaxes the crystal and each strained cell's atoms, and gives the stresses. Our own scripts combine them and fit the constants."}, "notes": ["The DFT code strained the relaxed crystal in HSE06. Its stresses are corrected for a coarse k-mesh by runs of r²SCAN."], "structure": {"cell": {"a": 5.394}, "sites": [["Ce", "4a", 0, 0, 0], ["O", "8c", 0.25, 0.25, 0.25]], "relaxed_in": "HSE06", "starting_structure": "a measured one from the Crystallography Open Database"}, "values": {"bulk_modulus_in_HSE06_in_GPa": 208, "shear_modulus_in_HSE06_in_GPa": 83, "Young's_modulus_in_HSE06_in_GPa": 219}, "notes_on_the_results": {"notes": ["Elastic constants in GPa (atoms relaxed under strains of about 1%): C₁₁ = 402, C₁₂ = 111, C₄₄ = 55.7.", "A polycrystal, by Hill's mean: bulk modulus 208 GPa, shear modulus 82.7 GPa, Young's modulus 219 GPa, Poisson's ratio 0.32.", "Held at the hybrid's lattice and not its own, and with its atoms relaxed, r²SCAN gives a bulk modulus of 213 GPa and a shear modulus of 85.1 GPa."]}, "run_times": {"this_calculation": ["r²SCAN relaxation in a fixed cell for the elastic constants, 3 runs (3 atoms, 432 k-points): from 2 s (1 step) to 14 s (3 steps) on 4 vCPUs (Intel Xeon), summing to 26 s.", "HSE06 relaxation in a fixed cell for the elastic constants, 2 runs (3 atoms, 5×5×5 k-mesh, 4 steps): 12 to 46 s each on 16 vCPUs (Intel Xeon).", "r²SCAN single point for the elastic constants, 4 runs (3 atoms): from 2 s (5×5×5 k-mesh) to 3 s (432 k-points) on 4 vCPUs (Intel Xeon), summing to 10 s.", "Together these used 18 vCPU-minutes."]}}